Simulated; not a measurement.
{"formula": "Co2NiIrAl4", "space_group": "R-3m", "property": "vacancy", "of": {"defect": "Ir vacancy", "ends_as": "Co on Ir's site beside a vacancy of Co", "charge": 0}, "method": {"name": "r²SCAN supercell, relaxed in a fixed cell", "program": "dft", "known_error": "In 25 pure metals the vacancy's energy was 0.3 eV from the measured one on average and up to 1.1 eV off; no alloy or metallic compound was checked, and of magnetic compounds only two oxides, whose O vacancies were 0.3 and 0.9 eV too high."}, "notes": ["Those differ slightly, which adds to the error of any difference between the runs, and can by itself fail a check.", "It is in an antiferromagnetic supercell of 96 atoms that repeats every 10.9 Å.", "In the compound the chemical potential of Ir is at most its element's, and wherever it is lower, the vacancy costs less by as much.", "The values leave out spin–orbit coupling.", "The remaining notes are on the crystal's structure and ground state.", "r²SCAN puts the magnetic metals Cr, Fe and Co too low in energy beside many of their compounds, so one that has been made can seem unstable, most of all where that element is among its competing phases.", "r²SCAN can give a metal moments that are too large, or that the real one lacks, and can choose the wrong order."], "caution": "The crystal's structure or ground state is in some doubt; see the notes after the results.", "structure": {"cell": {"a": 4.107, "c": 20.11}, "sites": [["Co", "6c", 0, 0, 0.2512], ["Ni", "3a", 0, 0, 0], ["Ir", "3b", 0, 0, 0.5], ["Al", "6c", 0, 0, 0.1233], ["Al", "6c", 0, 0, 0.3735]], "relaxed_in": "r²SCAN", "starting_structure": "a calculated one from the Alexandria database"}, "values": {"formation_energy_with_its_atom_put_in_its_element_eV": 2.04, "the_same_with_no_atom_moved_eV": 2.95, "element_as": "fcc Ir (space group Fm-3m)", "change_of_net_moment_muB": 2.1}, "ground_state": {"method": "r²SCAN", "program": "dft", "energy_above_hull_meV_per_atom": 6, "magnetic_order": "antiferromagnetic"}, "notes_on_the_results": {"notes": ["Relaxing moves the nearest atoms: 8 Al by 0.07 Å inwards on average; 6 Co by 0.01 to 2.87 Å inwards. One Co atom moves into the empty site and leaves its own, so the defect is an antisite beside a vacancy of Co. The distances that shorten by 0.4 Å or more, to under 3.6 Å, are 4 Al–Co from 4.83 to 2.45 Å, 1 Co–Co from 5.83 to 2.85 Å and 4 Co–Co from 4.12 to 2.90 Å.", "A learned potential (PET-OMat) gave DFT its first guess, and found no other low minimum by pushing the atoms around this vacancy. The potential also relaxed nearby atoms of other elements into the empty site. Only its lowest result was a further starting structure for DFT, with one Co moved in from 2.9 Å away. That led to the lowest form. A form with the site still empty could persist behind a barrier, which wasn't calculated. Such a search can miss a still lower form. Also relaxed: the same site from its first guess, 0.57 eV higher (its largest move is Al's 0.11 Å).", "The remaining notes are on the crystal's structure and ground state.", "In its magnetic order, a distortion strains the crystal by up to 0.4% and shifts atoms by up to 0.01 Å, which is averaged out in the structure that is given."]}, "run_times": {"this_property": ["The learned potential PET-OMat, relaxations of a supercell with a vacancy (95 atoms, 1 defect position): 31 s on 16 vCPUs (Intel Xeon).", "r²SCAN relaxation in a fixed cell, 2 runs (95 atoms, 18 k-points, spin-polarised): 33 min (4 steps) and 76 min (3 steps) on 16 vCPUs (Intel Xeon).", "r²SCAN single point, 3 runs (spin-polarised): from 23 s (16 atoms, 108 k-points) to 12 min (95 atoms, 18 k-points) on 16 vCPUs, summing to 15 min.", "r²SCAN single point (95 atoms, 144 k-points, spin-polarised): 27 min on 32 vCPUs (AMD EPYC).", "r²SCAN single point, 2 runs (95 atoms, 18 k-points, spin-polarised): 8.1 to 12 min each on 16 vCPUs (Intel Xeon).", "r²SCAN single point (95 atoms, 144 k-points, spin-polarised): 22 min on 32 vCPUs (Intel Xeon).", "r²SCAN relaxation in a fixed cell (96 atoms, 18 k-points, spin-polarised, 4 steps): 16 min on 16 vCPUs (Intel Xeon).", "Together these used 69 vCPU-hours.", "Its runs, timed or not, include those on the perfect crystal, but not any shared ones behind its element's energy.", "Besides those, the learned potential PET-OMat, relaxations with an atom of another element moved into the empty site: 23 min on 16 vCPUs (AMD EPYC), for 64 vacancies at once."]}}